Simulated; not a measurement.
{"formula": "Mn4Al11", "space_group": "P-1", "property": "vacancy", "of": {"defect": "Mn vacancy", "site": ["Mn", "2i", 0.3235, 0.8635, 0.5969], "charge": 0}, "method": {"name": "r²SCAN supercell, relaxed in a fixed cell", "program": "dft", "known_error": "In 25 pure metals the vacancy's energy was 0.3 eV from the measured one on average and up to 1.1 eV off; no alloy or metallic compound was checked, and of magnetic compounds only two oxides, whose O vacancies were 0.3 and 0.9 eV too high."}, "notes": ["It is in a ferrimagnetic supercell of 60 atoms that repeats every 10.2 Å.", "In the compound the chemical potential of Mn is at most its element's, and wherever it is lower, the vacancy costs less by as much.", "An element's sites are numbered in the order in which the structure lists them.", "The remaining notes are on the crystal's structure and ground state.", "r²SCAN can give a metal moments that are too large, or that the real one lacks, and can choose the wrong order."], "structure": {"cell": {"a": 5.006, "b": 5.099, "c": 8.804, "alpha": 74.72, "beta": 87.98, "gamma": 79.9}, "sites": [["Mn", "2i", 0.3235, 0.8635, 0.5969], ["Mn", "2i", 0.3373, 0.6107, 0.1287], ["Al", "1a", 0, 0, 0], ["Al", "2i", 0.0659, 0.8441, 0.318], ["Al", "2i", 0.154, 0.5411, 0.8735], ["Al", "2i", 0.1602, 0.3003, 0.3778], ["Al", "2i", 0.4142, 0.3419, 0.6313], ["Al", "2i", 0.4763, 0.1054, 0.1274]], "relaxed_in": "r²SCAN", "starting_structure": "a measured one from the Crystallography Open Database"}, "values": {"formation_energy_with_its_atom_put_in_its_element_eV": 1.61, "the_same_with_no_atom_moved_eV": 1.87, "element_as": "antiferromagnetic δ-Mn (space group Im-3m, lower in r²SCAN than its usual form)", "change_of_net_moment_muB": -4.1}, "ground_state": {"method": "r²SCAN", "program": "dft", "energy_above_hull_meV_per_atom": 9, "magnetic_order": "ferrimagnetic"}, "notes_on_the_results": {"notes": ["Of the sites that DFT relaxed, the cheapest is Mn1.", "Relaxing moves the nearest atoms: 10 Al by between 0.28 Å inwards and 0.23 Å outwards; 1 Mn by 0.06 Å outwards.", "A learned potential (PET-OMat) gave DFT its first guesses, and found no other low minimum by pushing the atoms around this vacancy. Also relaxed: Mn2, 0.38 eV higher (its largest move is Al's 0.11 Å)."]}, "run_times": {"this_property": ["The learned potential PET-OMat, relaxations of a supercell with a vacancy (59 atoms, 2 defect positions): 32 s on 16 vCPUs (AMD EPYC).", "r²SCAN relaxation in a fixed cell, 3 runs (3×3×3 k-mesh, spin-polarised, 4 steps): from 86 s to 96 s (both of those: 59 atoms) on 16 vCPUs (AMD EPYC), summing to 4.5 min.", "r²SCAN single point, 4 runs (spin-polarised): from 76 s (59 atoms, 3×3×3 k-mesh) to 5.0 min (59 atoms, 180 k-points) on 16 vCPUs, summing to 9.9 min.", "r²SCAN single point (15 atoms, 108 k-points, spin-polarised): 21 s on 4 vCPUs (AMD EPYC 9R45).", "Together these used 4.0 vCPU-hours.", "Its runs, timed or not, include those on the perfect crystal, but not any shared ones behind its element's energy."]}}